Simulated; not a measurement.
{"formula": "Sc2RuAl", "space_group": "P4/mmm", "property": "Bader charges", "method": {"name": "r²SCAN, with Bader's analysis of the density", "program": "our DFT code", "known_error": "In our tests on over 100 crystals, our DFT code's and VASP's mean charges of an element differed by 0.01 e in the median, and by about 0.3 e at most, in perchlorates, where our DFT code's match a calculation with all the electrons."}, "notes": ["A Bader charge is not an oxidation state: in a salt it's usually smaller, and in an alloy it also counts how the atoms share the space.", "Our own script averages the atoms' charges, and gives any maximum of the density on a bond between two like atoms of a non-metal or metalloid to those atoms.", "Electrons between the atoms, as in an electride, count as an atom's unless the density has a maximum there."], "caution": "The crystal's structure or ground state is in some doubt; see the notes after the results.", "values": {"mean_charges_e": {"Sc": 1.45, "Ru": -1.92, "Al": -0.97}, "mean_basin_volumes_Å3": {"Sc": 11.0, "Ru": 26.7, "Al": 21.9}}, "structure": {"cell": {"a": 4.564, "c": 3.388}, "sites": [["Sc", "2e", 0, 0.5, 0.5], ["Ru", "1a", 0, 0, 0], ["Al", "1c", 0.5, 0.5, 0]], "relaxed_in": "r²SCAN", "starting_structure": "a calculated one from the Open Quantum Materials Database"}, "ground_state": {"method": "r²SCAN", "program": "our DFT code", "energy_above_hull_meV_per_atom": 60, "magnetic_order": "none"}, "notes_on_the_results": {"notes": ["The remaining notes are on the crystal's structure and ground state.", "The crystal lies 60 meV per atom above another structure of this formula, one built by analogy with a form of Sc₂RuIn, in space group P4/mmm too but with its atoms arranged differently."]}, "run_times": {"this_property": ["Our DFT code, r²SCAN single point with Bader charges (4 atoms, 3,146 k-points): 10 s on 4 vCPUs (AMD EPYC)."]}}